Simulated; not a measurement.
{"material": "Cu₂As on ZnO(0001)", "family": "contacts to zinc oxide and gallium oxide", "design": {"semiconductor": "ZnO", "face": "(0001)", "contact": "Cu2As"}, "name": "Cu₂As on ZnO(0001)", "semiconductor": "ZnO", "semiconductor_face": "(0001)", "contact": "Cu2As", "contact_structure": "relaxed from COD 1527863", "contact_space_group": "P4/nmm", "spin": "none, so any magnetic order is left out", "terminating_element": null, "segregated_element": null, "method": "Periodic cells of alternating semiconductor and contact, each with two interfaces and its own orientation of the contact, which takes the strain. The learned potential PET-MAD chose each cell's endings and arrangement. Our DFT code then relaxed all but the semiconductor's middle in r²SCAN (PAW, 480 eV). A barrier joins r²SCAN's Fermi level to the bulk's HSE06 band edges through the electrostatic potential in that middle, with spin–orbit coupling in the valence edge. It is the named face's, and the interface energy is the mean of that face's and the opposite one's. The interface energy is against the bulk semiconductor and the strained contact, whose strain energy is the learned potential's, at the chemical potentials given, which are in the middle of any range that is left free, and against the pure element for any added atoms. That with no reservoir has each cell at the potentials that favour it least, of those that the two crystals allow. A relaxation has settled once its forces are under 0.12 eV/Å and the next step promises under 0.03 eV, or once they are under 0.35 eV/Å and two steps have gained under 0.03 eV.", "check_against_measurements": {"summary": "This method failed its comparison with measurements on such contacts. Against published electron barriers of 28 contacts on ZnO and β-Ga₂O₃, it was 0.57 eV off (root mean square), and 0.28 eV too low on average. The difference between two contacts was 0.75 eV off, which is worse than the 0.25 eV of predicting none, as it makes barriers vary with the metal far more than measured ones do. Compounds and interface energies are unchecked. That comparison came before the search was made to favour stoichiometric faces, and a rerun of most of its cases was still worse than predicting none. The calculated gaps of ZnO and β-Ga₂O₃ are only 2.50 and 4.19 eV, against a measured 3.35 (as quoted in Allen's thesis, University of Canterbury, 2008) and 4.88 (as quoted by Mock et al., Physical Review B 96, 245205, 2017), so hole barriers are probably too low. So these values are this method's, and aren't known to be a real contact's.", "properties": {}}, "notes": ["with one cell, the barrier is that of the arrangement found, and another search could give a different one", "on this polar face the barrier is rough, as the potential's slope in the semiconductor's middle is followed in a straight line to the face", "arsenic's chemical potential is against its layers as r²SCAN relaxed them, which lie much further apart than in grey arsenic", "every interface is clean and at 0 K; the search lets the outer 3 to 4 Å of each crystal mix, which for a reactive metal can take up most or all of the contact, as that may be only 11 Å thick", "the search is short and can miss the lowest arrangement, and the barriers have no image lowering or band bending", "the k-mesh is shifted to leave out the zone's centre, so states at a band's very edge aren't sampled; a negative barrier means that the Fermi level lies in the band, and its size is rough", "VASP supplied the band edges' small steps from the k-mesh to the true extrema, and the spin–orbit shift", "in choosing the cells, any more or less O than a stoichiometric face has was priced at whichever end of the semiconductor's range of chemical potentials favours it least", "the search could add or remove outer atoms, so the element that meets the contact needn't be the one that usually ends this face"], "caution": "Some of these results are doubtful; see the notes after them.", "electron_barrier_eV": -0.11, "hole_barrier_eV": 2.6, "hse06_band_gap_eV": 2.5, "interface_energy_J_per_m2": 0.85, "interface_energy_with_no_reservoir_J_per_m2": 0.85, "values_are": "means over the cells", "cells_without_a_result": 0, "barrier_standard_error_eV": 0.27, "barrier_standard_error_is": "from the 0.27 eV by which such a contact's cells usually scatter", "chemical_potentials_against_the_elements_eV": {"Zn": -1.64, "O": -1.64, "Cu": 0.01, "As": 0.01}, "cells": [{"contact_face": "(001)", "contact_strains_percent": [5.0, 1.0], "area_angstrom2": 45.4, "formula": "As15Cu31O45Zn45", "electron_barrier_eV": -0.11, "hole_barrier_eV": 2.6, "interface_energy_J_per_m2": 0.85, "rough_electron_barrier_at_the_opposite_face_eV": 0.35, "k_mesh": [6, 4, 1], "largest_force_eV_per_angstrom": 0.067, "relaxation_settled": true, "thickest_mixed_layer_angstrom": 0.0, "contact_atoms": 46, "contact_atoms_over_3.6_angstrom_from_the_semiconductors": 35, "structure_from_the_learned_potential": {"lattice_angstrom": [[0.0, 5.61, 0.0], [-8.097, -2.805, 0.0], [0.038, 0.095, 38.589]], "species": ["Cu", "Cu", "Cu", "As", "As", "As", "Cu", "Cu", "Cu", "Cu", "Cu", "O", "O", "O", "O", "O", "Zn", "Zn", "Zn", "Zn", "Zn", "O", "O", "O", "O", "O", "Zn", "Zn", "Zn", "Zn", "Zn", "O", "O", "O", "O", "O", "Zn", "Zn", "Zn", "Zn", "Zn", "O", "O", "O", "O", "O", "Zn", "Zn", "Zn", "Zn", "Zn", "O", "O", "O", "O", "O", "Zn", "Zn", "Zn", "Zn", "Zn", "O", "O", "O", "O", "O", "Zn", "Zn", "Zn", "Zn", "Zn", "O", "O", "O", "O", "O", "Zn", "Zn", "Zn", "Zn", "Zn", "O", "O", "O", "O", "O", "Zn", "Zn", "Zn", "Zn", "Zn", "O", "O", "O", "O", "Zn", "O", "Zn", "Zn", "Zn", "Zn", "As", "Cu", "Cu", "As", "As", "Cu", "Cu", "Cu", "Cu", "Cu", "Cu", "As", "As", "As", "Cu", "Cu", "Cu", "Cu", "Cu", "Cu", "As", "As", "As", "Cu", "Cu", "Cu", "Cu", "Cu", "Cu", "As", "As", "As", "Cu", "Cu", "Cu"], "cartesian_positions_angstrom": [[-4.57, 1.302, -14.28], [-2.112, 4.079, -14.207], [-7.297, -1.449, -14.205], [-4.608, -1.276, -14.093], [-1.919, 1.499, -14.064], [-7.283, 1.517, -13.997], [-5.661, 2.786, -12.612], [-0.583, 0.121, -12.592], [-0.682, 2.969, -12.57], [-3.211, 0.07, -12.613], [-6.026, 0.008, -12.599], [-4.916, 2.789, -10.793], [-1.542, 2.816, -10.786], [-0.031, 5.604, -10.714], [-6.454, -0.016, -10.703], [-3.242, -0.004, -10.698], [-3.224, 1.921, -10.232], [-1.636, 4.645, -10.082], [-4.84, -0.982, -10.092], [-6.513, 1.85, -10.082], [-8.07, -0.96, -10.068], [-3.236, 1.89, -8.222], [-4.852, -0.939, -8.128], [-1.624, 4.674, -8.12], [-6.48, 1.868, -8.121], [-8.093, -0.938, -8.109], [-3.24, 0.033, -7.536], [-1.634, 2.797, -7.512], [-4.842, 2.795, -7.517], [-6.469, -0.005, -7.495], [-0.004, 5.603, -7.489], [-6.475, 0.001, -5.525], [-3.239, 0.008, -5.554], [-4.853, 2.804, -5.543], [-0.001, 0.0, -5.521], [-1.624, 2.804, -5.539], [-0.003, 1.873, -4.905], [-4.851, -0.936, -4.91], [-6.474, 1.872, -4.904], [-1.628, 4.675, -4.909], [-3.239, 1.868, -4.902], [0.0, 1.87, -2.929], [-4.858, -0.935, -2.929], [-6.478, 1.87, -2.929], [-1.619, 4.675, -2.929], [-3.239, 1.87, -2.929], [-6.478, 0.0, -2.296], [-3.239, 0.0, -2.296], [-4.858, 2.805, -2.296], [0.0, 0.0, -2.296], [-1.619, 2.805, -2.296], [-6.478, 0.0, -0.316], [-3.239, 0.0, -0.316], [-4.858, 2.805, -0.316], [0.0, 0.0, -0.316], [-1.619, 2.805, -0.316], [0.0, 1.87, 0.316], [-4.858, -0.935, 0.316], [-6.478, 1.87, 0.316], [-1.619, 4.675, 0.316], [-3.239, 1.87, 0.316], [0.0, 1.87, 2.296], [-4.858, -0.935, 2.296], [-6.478, 1.87, 2.296], [-1.619, 4.675, 2.296], [-3.239, 1.87, 2.296], [-6.478, 0.0, 2.929], [-3.239, 0.0, 2.929], [-4.858, 2.805, 2.929], [0.0, 0.0, 2.929], [-1.619, 2.805, 2.929], [-6.47, 0.002, 4.915], [-3.246, 0.002, 4.918], [-4.858, 2.805, 4.915], [0.007, -0.002, 4.917], [-1.623, 2.804, 4.916], [0.005, 1.873, 5.507], [-4.861, -0.943, 5.538], [-6.47, 1.866, 5.531], [-1.621, 4.679, 5.507], [-3.244, 1.87, 5.527], [-4.862, -0.961, 7.537], [-8.091, -0.922, 7.497], [-6.464, 1.859, 7.527], [-1.621, 4.693, 7.498], [-3.242, 1.875, 7.523], [-1.612, 2.819, 8.072], [-3.25, -0.002, 8.101], [-4.859, 2.788, 8.169], [-8.086, -2.794, 8.073], [-6.475, -0.01, 8.132], [-1.606, 2.867, 10.07], [-3.265, 0.005, 10.1], [-8.083, -2.771, 10.058], [-4.85, 2.735, 10.192], [-3.172, 1.866, 10.719], [-6.471, -0.032, 10.13], [-1.606, 4.732, 10.67], [-6.518, 1.848, 10.775], [-0.028, 1.883, 10.755], [-4.861, -0.966, 10.791], [-1.694, 1.404, 12.96], [-7.278, -1.213, 13.172], [-1.803, 4.51, 13.221], [-7.375, 1.519, 13.134], [-4.568, -1.212, 13.217], [-3.22, 2.817, 14.496], [-3.249, 0.183, 14.792], [-5.881, 0.197, 14.723], [-5.94, 2.881, 14.658], [-8.678, 0.103, 14.8], [-8.614, -2.587, 14.949], [-4.581, 1.605, 16.276], [-1.927, 4.318, 16.328], [-7.186, -1.216, 16.357], [-7.253, 1.441, 16.433], [-4.558, -1.428, 16.357], [-2.04, 1.712, 16.462], [-1.749, 4.483, 18.72], [-7.24, -1.083, 18.734], [-4.46, 1.781, 18.675], [-7.217, 1.61, 18.813], [-4.502, -1.2, 18.774], [-1.773, 1.601, 18.838], [-8.589, 0.229, 20.462], [-5.872, 3.046, 20.397], [-3.182, 0.217, 20.35], [-8.489, -2.607, 20.431], [-5.828, 0.251, 20.35], [-3.117, 3.051, 20.433], [-1.808, 4.466, 22.005], [-7.179, -1.152, 21.989], [-4.5, 1.638, 21.941], [-7.155, 1.535, 22.186], [-4.515, -1.108, 22.111], [-1.778, 1.455, 22.147]]}, "structure_relaxed_in_r2scan": {"lattice_angstrom": [[0.0, 5.61, 0.0], [-8.097, -2.805, 0.0], [0.116, -0.003, 38.641]], "species": ["Cu", "Cu", "Cu", "As", "As", "As", "Cu", "Cu", "Cu", "Cu", "Cu", "O", "O", "O", "O", "O", "Zn", "Zn", "Zn", "Zn", "Zn", "O", "O", "O", "O", "O", "Zn", "Zn", "Zn", "Zn", "Zn", "O", "O", "O", "O", "O", "Zn", "Zn", "Zn", "Zn", "Zn", "O", "O", "O", "O", "O", "Zn", "Zn", "Zn", "Zn", "Zn", "O", "O", "O", "O", "O", "Zn", "Zn", "Zn", "Zn", "Zn", "O", "O", "O", "O", "O", "Zn", "Zn", "Zn", "Zn", "Zn", "O", "O", "O", "O", "O", "Zn", "Zn", "Zn", "Zn", "Zn", "O", "O", "O", "O", "O", "Zn", "Zn", "Zn", "Zn", "Zn", "O", "O", "O", "O", "Zn", "O", "Zn", "Zn", "Zn", "Zn", "As", "Cu", "Cu", "As", "As", "Cu", "Cu", "Cu", "Cu", "Cu", "Cu", "As", "As", "As", "Cu", "Cu", "Cu", "Cu", "Cu", "Cu", "As", "As", "As", "Cu", "Cu", "Cu", "Cu", "Cu", "Cu", "As", "As", "As", "Cu", "Cu", "Cu"], "cartesian_positions_angstrom": [[-4.587, 1.267, -14.295], [-2.068, 4.095, -14.214], [-7.287, -1.444, -14.198], [-4.584, -1.279, -14.097], [-1.914, 1.486, -14.044], [-7.302, 1.509, -14.014], [-5.677, 2.8, -12.62], [-0.577, 0.103, -12.578], [-0.669, 2.96, -12.554], [-3.216, 0.074, -12.6], [-6.024, 0.038, -12.587], [-4.916, 2.786, -10.795], [-1.542, 2.817, -10.767], [-0.027, 5.602, -10.692], [-6.452, -0.024, -10.683], [-3.242, -0.006, -10.678], [-3.226, 1.92, -10.242], [-1.634, 4.65, -10.075], [-4.84, -0.987, -10.092], [-6.505, 1.844, -10.083], [-8.074, -0.962, -10.062], [-3.236, 1.888, -8.221], [-4.852, -0.943, -8.121], [-1.622, 4.673, -8.109], [-6.478, 1.866, -8.116], [-8.093, -0.939, -8.1], [-3.241, 0.034, -7.534], [-1.636, 2.796, -7.51], [-4.84, 2.792, -7.514], [-6.467, -0.006, -7.492], [-0.001, 5.601, -7.485], [-6.474, -0.001, -5.519], [-3.239, 0.008, -5.55], [-4.852, 2.802, -5.538], [0.0, -0.002, -5.515], [-1.624, 2.803, -5.534], [-0.002, 1.873, -4.905], [-4.849, -0.937, -4.909], [-6.472, 1.871, -4.904], [-1.627, 4.675, -4.909], [-3.238, 1.867, -4.901], [0.0, 1.87, -2.929], [-4.858, -0.935, -2.929], [-6.478, 1.87, -2.929], [-1.619, 4.675, -2.929], [-3.239, 1.87, -2.929], [-6.478, 0.0, -2.296], [-3.239, 0.0, -2.296], [-4.858, 2.805, -2.296], [0.0, 0.0, -2.296], [-1.619, 2.805, -2.296], [-6.478, 0.0, -0.316], [-3.239, 0.0, -0.316], [-4.858, 2.805, -0.316], [0.0, 0.0, -0.316], [-1.619, 2.805, -0.316], [0.0, 1.87, 0.316], [-4.858, -0.935, 0.316], [-6.478, 1.87, 0.316], [-1.619, 4.675, 0.316], [-3.239, 1.87, 0.316], [0.0, 1.87, 2.296], [-4.858, -0.935, 2.296], [-6.478, 1.87, 2.296], [-1.619, 4.675, 2.296], [-3.239, 1.87, 2.296], [-6.478, 0.0, 2.929], [-3.239, 0.0, 2.929], [-4.858, 2.805, 2.929], [0.0, 0.0, 2.929], [-1.619, 2.805, 2.929], [-6.462, 0.002, 4.909], [-3.24, 0.004, 4.911], [-4.851, 2.806, 4.908], [0.015, -0.001, 4.909], [-1.617, 2.806, 4.908], [0.011, 1.876, 5.507], [-4.852, -0.942, 5.54], [-6.462, 1.868, 5.533], [-1.615, 4.682, 5.508], [-3.237, 1.873, 5.532], [-4.844, -0.96, 7.526], [-8.08, -0.917, 7.485], [-6.451, 1.864, 7.518], [-1.608, 4.697, 7.487], [-3.227, 1.877, 7.518], [-1.599, 2.826, 8.087], [-3.232, 0.001, 8.116], [-4.843, 2.789, 8.178], [-8.076, -2.789, 8.084], [-6.461, -0.009, 8.134], [-1.579, 2.882, 10.069], [-3.232, 0.007, 10.1], [-8.065, -2.756, 10.056], [-4.827, 2.734, 10.185], [-3.146, 1.874, 10.737], [-6.446, -0.033, 10.114], [-1.574, 4.74, 10.706], [-6.496, 1.85, 10.766], [-0.002, 1.897, 10.762], [-4.831, -0.957, 10.79], [-1.732, 1.388, 12.964], [-7.365, -1.175, 13.212], [-1.769, 4.518, 13.254], [-7.403, 1.468, 13.092], [-4.592, -1.219, 13.212], [-3.228, 2.834, 14.498], [-3.266, 0.191, 14.774], [-5.894, 0.21, 14.702], [-5.97, 2.868, 14.628], [-8.705, 0.13, 14.887], [-8.633, -2.568, 15.001], [-4.612, 1.602, 16.274], [-1.952, 4.349, 16.356], [-7.185, -1.215, 16.368], [-7.21, 1.452, 16.472], [-4.585, -1.429, 16.374], [-2.106, 1.722, 16.5], [-1.766, 4.437, 18.769], [-7.236, -1.154, 18.768], [-4.474, 1.746, 18.682], [-7.234, 1.621, 18.862], [-4.514, -1.196, 18.817], [-1.774, 1.611, 18.869], [-8.584, 0.214, 20.495], [-5.871, 3.04, 20.466], [-3.176, 0.231, 20.394], [-8.52, -2.61, 20.482], [-5.844, 0.255, 20.384], [-3.146, 3.039, 20.458], [-1.834, 4.455, 22.05], [-7.205, -1.152, 22.047], [-4.505, 1.637, 22.006], [-7.194, 1.535, 22.225], [-4.544, -1.038, 22.159], [-1.819, 1.488, 22.205]]}}], "notes_on_the_results": {"notes": ["at electron barriers under 0.37 eV the Fermi level is inside r²SCAN's own conduction band, whose electrons may hold the barrier up"]}, "run_times": ["structure search with the learned potential PET-MAD (136 atoms): 659 s on 16 vCPUs (Intel Xeon).", "r²SCAN relaxation in our DFT code (136 atoms): 319 s on 16 vCPUs (AMD EPYC).", "r²SCAN single point in our DFT code (136 atoms): 830 s on 16 vCPUs (AMD EPYC)."]}